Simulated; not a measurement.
{"formula": "Tl2FeRhO6", "space_group": "R3", "property": "relaxed structure and formation energy", "method": {"name": "r²SCAN+U (U = 2.5 eV on Fe)", "program": "our DFT code", "known_error": "On oxides and halides with a U in our tests, it missed measured formation enthalpies by 0.03 eV per atom and volumes by 1% on average. Its competing phases and elements may have used any of our builds. Put on one zero, their energies agreed within 0.13 meV per atom in nine of ten, but about one magnetic run in fifty ended in another state."}, "notes": ["A learned potential took the relaxation's first steps, and DFT finished it. No distortion of lower symmetry was looked for, except any that an order of spins or orbitals brings, so the crystal may be unstable against one.", "The values with spin–orbit coupling rest on a further run, with no atom moved and the spins started along c. All the others leave it out. In our tests on six compounds, our DFT code and VASP differed by 0.01 eV per atom on average in the coupling's effect on the formation energy.", "The hull is built from a list of measured and predicted phases of these elements, in the same method. Most of those were relaxed by a learned potential and then loosely by DFT, which in a few left the potential's cell as it was.", "The energies of the metals with a U, and of O₂, F₂ and Cl₂, each have a shift that is fitted to measured formation enthalpies.", "A label such as Tl1 counts that element's sites, in the structure's order.", "The formation energy is relative to hcp Tl, Fe's fitted energy, fcc Rh and O₂'s fitted energy.", "Our list of phases has no other structure of this formula, so none was compared.", "r²SCAN+U can choose the wrong magnetic order, or give one to a crystal that really has none."], "caution": "Some of these results are doubtful; see the notes after them.", "structure": {"cell": {"a": 5.485, "c": 13.512}, "sites": [["Tl", "3a", 0, 0, 0], ["Tl", "3a", 0, 0, 0.4935], ["Fe", "3a", 0, 0, 0.2331], ["Rh", "3a", 0, 0, 0.7282], ["O", "9b", 0.0652, 0.3439, 0.8058], ["O", "9b", 0.0656, 0.7212, 0.3062]], "relaxed_in": "r²SCAN+U (U = 2.5 eV on Fe)", "before_relaxation": {"source": "a calculated one from the Alexandria database", "space_group": "R3", "cell": {"a": 5.552, "c": 13.758}, "sites": [["Tl", "3a", 0, 0, 0], ["Tl", "3a", 0, 0, 0.4933], ["Fe", "3a", 0, 0, 0.2306], ["Rh", "3a", 0, 0, 0.7254], ["O", "9b", 0.0671, 0.3442, 0.8023], ["O", "9b", 0.0677, 0.7218, 0.3026]]}}, "values": {"formation_energy_eV_per_atom": -1.085, "energy_above_hull_meV_per_atom": 62, "band_gap_eV": 0.0, "states_at_fermi_level_per_eV_per_atom": 0.03, "unenhanced_sommerfeld_coefficient_mJ_per_K2_per_mol_of_atoms": 0.06, "density_g_per_cm3": 9.39, "volume_Å3_per_atom": 11.73, "magnetic_order": "antiferromagnetic", "kind_of_order_is_decided_in_this_method": true, "net_moment_μB_per_formula_unit": 0.0, "formation_energy_with_spin_orbit_eV_per_atom": -1.067, "band_gap_with_spin_orbit_eV": 0.0, "states_at_fermi_level_with_spin_orbit_per_eV_per_atom": 0.04, "dimensions_of_bonding": 3, "is_polar": true, "nearest_neighbours_Å": {"Fe–O": 2.0, "Rh–O": 2.03, "Tl–O": 2.18}, "neighbours": {"Tl1": "6 O (3 at 2.19 and 3 at 2.50 Å)", "Tl2": "6 O (3 at 2.18 and 3 at 2.57 Å) [3 more O at 3.07 Å]", "Fe": "6 O (3 at 2.00 and 3 at 2.08 Å) [FeO₆ octahedron, angles 86 to 98°]", "Rh": "6 O at 2.03 Å [RhO₆ octahedron, angles 87 to 96°]", "O1": "1 Rh at 2.03 Å, 1 Fe at 2.08 Å and 2 Tl at 2.18 and 2.50 Å", "O2": "1 Fe at 2.00 Å, 1 Rh at 2.03 Å and 2 Tl at 2.19 and 2.57 Å"}, "shortest_distances_of_other_pairs_Å": {"Tl–Fe": 3.15, "Tl–Rh": 3.17, "Tl–Tl": 3.84, "Fe–Rh": 3.85}, "lowest_mixture_of_other_formulas": [{"formula": "Tl3RhO6", "space_group": "R-3", "share_of_atoms": 0.385, "formation_energy_eV_per_atom": -0.947, "structure_is_from": "Alexandria"}, {"formula": "Tl8Rh8O27", "space_group": "P-4m2", "share_of_atoms": 0.331, "formation_energy_eV_per_atom": -1.0, "structure_is_by_analogy": true}, {"formula": "Fe2O3", "space_group": "R-3c", "share_of_atoms": 0.192, "formation_energy_eV_per_atom": -1.703, "structure_is_from": "the Materials Project"}, {"formula": "TlFeO2", "space_group": "R32", "share_of_atoms": 0.092, "formation_energy_eV_per_atom": -1.351, "structure_is_from": "our own calculations"}], "energy_above_that_mixture_meV_per_atom": 62}, "notes_on_the_results": {"notes": ["The states at the Fermi level are averaged over about 0.1 eV. Its bands overlap so little that this average may be what gives it most of them, so they and the Sommerfeld coefficient are only rough.", "Through its 6 O, Tl1 shares a face with 1 Fe, edges with 3 Rh, and corners with 6 Tl (Tl–O–Tl 110 to 112°) and 3 Fe. Through its 6 O, Tl2 shares a face with 1 Rh, edges with 3 Fe, and corners with 6 Tl (Tl–O–Tl 110 to 112°) and 3 Rh. Through its 6 O, Fe shares a face with 1 Tl, edges with 3 Tl, and corners with 3 Tl and 6 Rh. Through its 6 O, Rh shares a face with 1 Tl, edges with 3 Tl, and corners with 3 Tl and 6 Fe.", "Occupations of the d shells' natural orbitals, out of 1 for each spin, with U = 2.5 eV on Fe: Fe, majority 1.00 × 3, 0.99 × 2 and minority 0.25 × 2, 0.10 × 3.", "The electrons with a U may settle in several states, and this is the lowest that a search found in this cell.", "Any gap is under 0.05 eV, as the valence and conduction bands touch or nearly do.", "With spin–orbit coupling it has no gap, as the valence and conduction bands touch. Without it there is none, as they touch.", "The crystal comes out as a metal with its U, which suits insulators: a U favours moments, and an order of charges or orbitals that would open a gap can be missed."]}, "run_times": {"relaxation_and_ground_state": ["The learned potential PET-OMat, first guess at the structure, which DFT may not use (10 atoms): 10 s on 4 vCPUs (Intel Xeon).", "Our DFT code, r²SCAN+U single point, 9 runs: from 9 s (10 atoms, 162 k-points, light settings) to 21 s (20 atoms, 24 k-points, spin-polarised, light settings) on 4 vCPUs (Intel Xeon), summing to 2.3 min.", "Our DFT code, r²SCAN+U single point, 9 runs (spin-polarised): from 6 s (20 atoms, 81 k-points, light settings) to 2.4 min (20 atoms, 500 k-points) on 16 vCPUs (Intel Xeon), summing to 4.6 min.", "Our DFT code, r²SCAN+U search for the lowest filling of the orbitals, 2 runs (spin-polarised, light settings): 8 s (10 atoms, 3×3×3 k-mesh) and 22 s (20 atoms, 12 k-points) on 4 vCPUs (Intel Xeon).", "Our DFT code, r²SCAN+U relaxation (10 atoms, 7×7×7 k-mesh, spin-polarised, 5 steps): 16 s on 16 vCPUs (Intel Xeon).", "Our DFT code, r²SCAN+U single point with band energies, 2 runs (20 atoms, 500 k-points, spin-polarised): 81 s (bands at 21 k-points) and 2.3 min (bands at 436 k-points) on 16 vCPUs.", "Our DFT code, r²SCAN+U single point with density of states (20 atoms, 96 k-points, 768-point k-mesh for the density of states, spin-polarised): 97 s on 16 vCPUs (Intel Xeon).", "Our DFT code, r²SCAN+U+SOC single point with density of states (20 atoms, 96 k-points, 768-point k-mesh for the density of states): 4.2 min on 16 vCPUs (Intel Xeon).", "Our DFT code, r²SCAN+U+SOC single point with band energies (20 atoms, 96 k-points, bands at 12 k-points): 71 s on 16 vCPUs (Intel Xeon).", "Together these used 4.3 vCPU-hours."]}}